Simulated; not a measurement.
{"formula": "Ba2Pd3Ga5", "space_group": "Ibam", "property": "plasma frequency and Fermi velocity", "method": {"name": "r²SCAN", "program": "The DFT code and BoltzTraP2 26.3.1", "known_error": "In our tests on 28 metals, its plasma frequencies missed the measured ones by 13% in the median and were mostly too high, most of all in the magnets Fe and FeSn, at 1.7 and 2.6 times the measured."}, "notes": ["BoltzTraP2 interpolated the bands from 1718 irreducible k-points. The sums over the Fermi surface are at 300 K, without spin–orbit coupling. The plasma frequency is Drude's, unscreened. All electrons are taken to have one mean free path λ, which isn't calculated. Correlations that make electrons heavier are left out."], "values": {"plasma_frequency_eV": 2.86, "rms_fermi_velocity_1e5_m_per_s": 4.03, "resistivity_times_mean_free_path_1e-16_ohm_m2": 26.4, "lowest_plasma_frequency_eV": 2.14, "highest_plasma_frequency_eV": 3.49, "resistivity_times_mean_free_path_along_best_axis_1e-16_ohm_m2": 18.0, "resistivity_times_mean_free_path_along_worst_axis_1e-16_ohm_m2": 46.2}, "structure": {"cell": {"a": 10.867, "b": 13.011, "c": 6.067}, "sites": [["Ba", "8j", 0.2305, 0.3673, 0], ["Pd", "4a", 0, 0, 0.25], ["Pd", "8j", 0.1023, 0.6357, 0], ["Ga", "4b", 0.5, 0, 0.25], ["Ga", "8g", 0, 0.2212, 0.25], ["Ga", "8j", 0.1435, 0.1048, 0]], "relaxed_in": "r²SCAN", "starting_structure": "a calculated one from the Alexandria database"}, "ground_state": {"method": "r²SCAN", "program": "dft", "energy_above_hull_meV_per_atom": 33, "magnetic_order": "none"}, "notes_on_the_results": {"notes": ["The plasma frequency is 3.49 eV along c, 2.78 along b and 2.14 along a, with a root mean square of 2.86. On their own k-mesh, these sums have 0.41 states per eV and atom at the Fermi level.", "The resistivity times λ is 18.0 × 10⁻¹⁶ Ω m² along c, 27.6 along b and 46.2 along a, with a harmonic mean of 26.4."]}, "run_times": {"this_property": ["r²SCAN single point with band energies, 10 runs (20 atoms, 135 k-points): from 12 s (bands at 38 k-points) to 3.5 min (bands at 859 k-points) on 16 vCPUs, summing to 17 min.", "BoltzTraP2, band interpolation and Boltzmann transport, 5 runs (20 atoms): from 2 s (8 bands, 38 irreducible k-points) to 16 s (9 bands, 1,718 irreducible k-points) on 4 vCPUs (AMD EPYC), summing to 28 s.", "Together these used 4.5 vCPU-hours."]}}